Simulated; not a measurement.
{"formula": "RaPb4Se5", "space_group": "Immm", "property": "refractive index and optical absorption", "method": {"name": "r²SCAN+rVV10 by independent particles, moved to HSE06's gap, without excitons, local fields, phonons or spin–orbit coupling", "program": "dft", "known_error": "In our test on PbTe, whose gap spin–orbit coupling nearly closes, this method falsely made it a solar cell of 28% efficiency."}, "notes": ["If p, d or f levels of Pb form a band edge, spin–orbit coupling mixes them, which can brighten a weak or forbidden transition, though not one that parity forbids, and can shrink the spread between polarisations.", "The onsets share the error of HSE06's gap. In our tests on 56 compounds of Tl, Pb or Bi, HSE06 without spin–orbit coupling missed the measured gap by 0.5 eV on average, and was usually too wide.", "Coordinates of k are in the reciprocal axes of the conventional cell.", "The remaining notes are on the crystal's structure and ground state.", "Nearly all the compounds of Ra from which the hull is built are copies of like elements' compounds, so a missing competing phase is likelier than usual.", "Without spin–orbit coupling, the gap in r²SCAN+rVV10 of a compound of Pb, Bi or Po can be far wider than the real one, as it is in PbTe and Bi₂Te₃.", "With spin–orbit coupling a gap in r²SCAN+rVV10 is usually too narrow, so it needn't be nearer the real one than the gap without."], "caution": "Some of these results are doubtful; see the notes after them.", "values": {"refractive_index_at_long_wavelengths": 3.47, "electronic_permittivity": 12.0, "refractive_index_at_589_nm": 4.47, "refractive_index_at_589_nm_by_polarisation": {"along a": 4.5, "along b": 4.68, "along c": 4.24}, "birefringence_at_long_wavelengths": 0.126, "birefringence_at_589_nm": 0.436, "abbe_number": null, "onset_of_direct_absorption_at_1_per_μm_eV": 1.61, "onset_above_band_gap_eV": 0.12, "onset_of_direct_absorption_at_10_per_μm_eV": 2.18, "direct_absorption_at_589_nm_per_μm": 9.1, "efficiency_of_an_ideal_solar_cell_0.5_μm_thick_by_direct_absorption_percent": 27.8}, "structure": {"cell": {"a": 4.417, "b": 6.303, "c": 22.273}, "sites": [["Ra", "2a", 0, 0, 0], ["Pb", "4i", 0, 0, 0.2035], ["Pb", "4i", 0, 0, 0.3971], ["Se", "2d", 0.5, 0, 0.5], ["Se", "4j", 0.5, 0, 0.1106], ["Se", "4j", 0.5, 0, 0.3031]], "relaxed_in": "r²SCAN+rVV10", "starting_structure": "a guess, made by putting other elements into another crystal's structure, with its cell estimated from like compounds, by learned potentials and a fit to DFT's volumes"}, "ground_state": {"method": "r²SCAN+rVV10", "program": "dft", "energy_above_hull_meV_per_atom": 28, "magnetic_order": "none"}, "notes_on_the_results": {"notes": ["Spin–orbit coupling takes much of HSE06's gap, so this spectrum, which lacks it, may be far from the real one.", "Every transition is moved up by 0.21 eV, which makes the least direct gap 1.55 eV, as in HSE06. The band gap in HSE06 is 1.49 eV, and without phonons nothing is absorbed between the two.", "The transition across r²SCAN+rVV10's least direct gap, at a point near k = (0, 0.47, 0), is weak: its Kane energy 2|p|²/m is 0.98 eV, as a mean over polarisations (0.00 along a, 0.00 along b and 2.9 along c). The first transition at that point whose mean Kane energy is 1 eV or more lies 0.14 eV higher.", "Some polarisation reaches 1 per μm at 1.57 eV, and at 1.82 eV all of them do, a spread of 0.24 eV. By axis, it is first reached at 1.82 eV along a, 1.61 eV along b and 1.57 eV along c.", "Up to 9 eV, the mean ε₂, smoothed by 0.1 eV, has peaks of 29 at 3.1 eV and 3.8 at 7.1 eV.", "Light of 589 nm lies above the direct gap, so the index there is the real part of a complex one, which we haven't tested and which can change fast with the wavelength. The mean index rises by 0.5622 from 656 to 486 nm, for an Abbe number of 6.2, which doesn't count, since the crystal absorbs at or near those wavelengths.", "Sunlight (AM1.5G) offers 29.4 mA/cm² above the band gap of 1.49 eV, of which a film 500 nm thick on a mirror, with no reflection at its front, absorbs 25.4 by direct transitions. With only the radiative loss of a perfect absorber with that gap, a film's efficiency would be 27.8%.", "Spin–orbit coupling, which is left out, narrows the least direct gap by 0.72 eV, and may move the onsets by as much. The absorption at 589 nm could then be much stronger. A solar cell's efficiency could be far from this one."]}, "run_times": {"this_property": ["HSE06 single point with band energies (10 atoms, 64 k-points, bands at 5 k-points): 39 s on 32 vCPUs (Intel Xeon).", "r²SCAN+rVV10 single point with independent-particle optics, 2 runs (10 atoms, 64 k-points): 88 s (1 k-point for the optics, 22 empty bands) and 9.8 min (60 empty bands, k·p interpolation between the k-points) on 4 vCPUs (Intel Xeon).", "Together these used 66 vCPU-minutes."]}}